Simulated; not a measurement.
{"formula": "Ba2ZnGe2O7", "space_group": "P-42_1m", "property": "Pockels effect", "method": {"name": "r²SCAN perturbation theory for χ⁽²⁾, the Raman tensors, the Born charges and the vibrations at Γ, in a clamped cell at 0 K and at low optical frequency", "program": "The DFT code, with our own scripts for combining those by Veithen, Gonze and Ghosez's formula", "known_error": "In our tests on ten bulk crystals with gaps over 1.5 eV in r²SCAN, a main entry was typically 16% from the measured one and 0.6 to 1.3 times it, but three or four times off against films of AlN and GaN, and other entries were rougher."}, "notes": ["r is in Voigt's notation, with x, y and z along a, b and c. Symmetry gives the entries that aren't listed, and all change sign in the inverted crystal.", "Each largest value is over all polarisations of the light and directions of the field. The field's sense, which isn't given, is the one that makes r positive, and its parts' signs follow that.", "A field E changes the refractive index n by −n³rE/2.", "r²SCAN can make the gap of an oxide of Zn far too narrow and the electrons' response too large, as in our tests it made ZnO's d₃₃ three times what Zu et al. (arXiv:2304.14532) measured.", "The remaining notes are on the crystal's structure and ground state.", "The gap in r²SCAN is typically 20 to 30% too narrow, by our tests."], "values": {"largest_r_pm_per_V": 0.78, "largest_n3r_pm_per_V": 4.36, "largest_n3r_over_the_permittivity_along_the_field_pm_per_V": 0.46, "of_the_largest_r": {"light_polarised": "at θ = 46° from z and φ = 45° from x", "field": "at θ = 81° from z and φ = 45° from x", "electrons_part_pm_per_V": 0.03, "ions_part_pm_per_V": 0.75, "clamped_permittivity_along_the_field": 9.44, "vibrations_that_give_most": [{"frequency_cm-1": 307, "part_pm_per_V": -0.45, "kinetic_energy": "76% on O and 23% on Ge"}, {"frequency_cm-1": 103, "part_pm_per_V": 0.37, "kinetic_energy": "42% on Ba, 22% on O, 19% on Zn and 17% on Ge"}, {"frequency_cm-1": 179, "part_pm_per_V": 0.31, "kinetic_energy": "52% on O, 32% on Zn and 11% on Ge"}]}, "r_pm_per_V": {"r41": 0.78, "r63": 0.23}, "electrons_parts_pm_per_V": {"r41": 0.03, "r63": 0.03}, "ions_parts_pm_per_V": {"r41": 0.74, "r63": 0.2}, "refractive_indices_for_light_polarised": {"across c": 1.768, "along c": 1.777}}, "measured": ["Measured: refractive index 1.764 (at 589 nm, greatest principal value).", "Measured: refractive index 1.752 (at 589 nm, middle principal value)."], "structure": {"cell": {"a": 8.364, "c": 5.574}, "sites": [["Ba", "4e", 0.1652, 0.6652, 0.4924], ["Zn", "2a", 0, 0, 0], ["Ge", "4e", 0.3587, 0.8587, 0.0387], ["O", "2c", 0, 0.5, 0.8421], ["O", "4e", 0.3614, 0.8614, 0.7295], ["O", "8f", 0.0798, 0.183, 0.8134]], "relaxed_in": "r²SCAN", "starting_structure": "a calculated one from the Materials Project"}, "ground_state": {"method": "r²SCAN", "program": "dft", "energy_above_hull_meV_per_atom": 0, "magnetic_order": "none"}, "notes_on_the_results": {"notes": ["The electrons' response keeps r²SCAN's own gap, which is about 3.8 eV on its k-mesh, though a mesh can miss the band edges. The cell is clamped, as above its acoustic resonances, so the part that a piezoelectric strain adds is left out.", "The product n³r is largest for about the same light and field as r.", "The ratio of n³r to the clamped permittivity along the field is largest for about the same light and field as r."]}, "run_times": {"this_property": ["r²SCAN DFPT Raman tensors and χ⁽²⁾ with their ground state (24 atoms, 12 k-points, 36-point k-mesh for the density and further k-points of its own for the field's response): 2.4 min on 16 vCPUs (AMD EPYC).", "r²SCAN DFPT Γ-point phonons, permittivity and Born charges with their ground state (24 atoms, 24 k-points, further k-points of its own for the field's response): 79 s on 16 vCPUs (AMD EPYC).", "Together these used 60 vCPU-minutes."]}}